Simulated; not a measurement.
{"formula": "SnTe", "space_group": "R3m", "property": "band gap under pressure", "method": {"name": "r²SCAN+rVV10, from cells of slightly less and more volume with the shape and atoms relaxed, at 0 K", "program": "dft", "known_error": "In our tests of r²SCAN on nine mostly stiff crystals without moments, the gap's dE/d ln V was on average 1.0 eV from the measured one and its dE/dP 7 meV per GPa, though a soft crystal's error per GPa can be many times that."}, "notes": ["The remaining notes are on the crystal's structure and ground state.", "The ground state's two gaps alone don't show whether spin–orbit coupling has inverted the bands.", "With spin–orbit coupling a gap in r²SCAN+rVV10 is usually too narrow, unless the bands are inverted, so it needn't be nearer the real one than the gap without."], "caution": "Some of these results are doubtful; see the notes after them.", "values": {"gap_slope_with_pressure_meV_per_GPa": -127, "gap_slope_with_log_volume_eV": 4.57, "least_direct_gap_slope_with_log_volume_eV": 4.33, "hydrostatic_bulk_modulus_GPa": 36.0}, "measured": ["The measured bulk modulus is 37.8 GPa, from the elastic constants, for the crystal whose published structure has space group Fm-3m (quoted by Toher et al., arXiv:1611.05714, 2016).", "Crystals usually soften as they warm, so a modulus that is measured at room temperature tends to lie below the true one at 0 K.", "Measured on SnTe (rock-salt, Fm-3m): bulk modulus 42 GPa.", "Measured on SnTe (cubic, Fm-3m): bulk modulus 44.7 GPa (single crystal, 150 K, from single-crystal elastic constants)."], "structure": {"cell": {"a": 4.469, "c": 11.078}, "sites": [["Sn", "3a", 0, 0, 0], ["Te", "3a", 0, 0, 0.4852]], "relaxed_in": "r²SCAN+rVV10", "starting_structure": "a calculated one from the Open Quantum Materials Database"}, "ground_state": {"method": "r²SCAN+rVV10", "program": "dft", "energy_above_hull_meV_per_atom": 0, "band_gap_eV": 0.24, "band_gap_with_spin_orbit_eV": 0.08, "magnetic_order": "none"}, "notes_on_the_results": {"notes": ["With 1% less and more volume (steps of 0.01 in ln V), and the shape and atoms relaxed, the pressure changes by +0.38 and −0.34 GPa, which is a bulk modulus of 36.0 GPa. Each 1% of volume changes a by 0.22% and c by 0.56%.", "The r²SCAN+rVV10 gap changes by −46 meV when squeezed and by +45 meV when stretched, so dE/d ln V is 4.57 eV and dE/dP is −126.8 meV per GPa.", "The least direct gap changes by −44 meV when squeezed and by +43 meV when stretched, so its dE/d ln V is 4.33 eV and its dE/dP is −120.4 meV per GPa.", "Spin–orbit coupling more than halves the gap in r²SCAN+rVV10, so these values, which leave it out, may be far off.", "The remaining notes are on the crystal's structure and ground state.", "In r²SCAN+rVV10, a gap as narrow as this crystal's is often half the real one, or less."]}, "run_times": {"this_property": ["r²SCAN+rVV10 relaxation in a fixed cell, 7 runs (2 atoms, 9×9×9 k-mesh): from 7 s (1 step) to 12 s (4 steps) on 4 vCPUs (AMD EPYC), summing to 60 s.", "r²SCAN+rVV10 single point with band energies, 3 runs (2 atoms, 7×7×7 k-mesh, bands at 191 k-points): 8 to 9 s each on 4 vCPUs (AMD EPYC), summing to 25 s.", "Together these used 5.7 vCPU-minutes."]}}